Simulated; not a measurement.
{"formula": "LiSr2RuO6", "space_group": "P2_1/c", "property": "plasma frequency and Fermi velocity", "method": {"name": "r²SCAN", "program": "The DFT code and BoltzTraP2 26.3.1", "known_error": "In our tests on 28 metals, its plasma frequencies missed the measured ones by 13% in the median and were mostly too high, most of all in the magnets Fe and FeSn, at 1.7 and 2.6 times the measured."}, "notes": ["BoltzTraP2 interpolated the bands from 1743 irreducible k-points. The sums over the Fermi surface are at 300 K, without spin–orbit coupling. The plasma frequency is Drude's, unscreened. All electrons are taken to have one mean free path λ, which isn't calculated. Correlations that make electrons heavier are left out.", "These are the figures of the magnetic order that is given, and can change much with that order.", "The remaining notes are on the crystal's structure and ground state.", "Without a U, r²SCAN can turn an insulating oxide or halide with moments into a metal.", "r²SCAN can give a metal moments that are too large, or that the real one lacks, and can choose the wrong order."], "caution": "The crystal's structure or ground state is in some doubt; see the notes after the results.", "values": {"plasma_frequency_eV": 1.5, "rms_fermi_velocity_1e5_m_per_s": 1.67, "resistivity_times_mean_free_path_1e-16_ohm_m2": 40.0, "lowest_plasma_frequency_eV": 1.46, "highest_plasma_frequency_eV": 1.56, "resistivity_times_mean_free_path_along_best_axis_1e-16_ohm_m2": 37.6, "resistivity_times_mean_free_path_along_worst_axis_1e-16_ohm_m2": 42.9, "spin_polarisation_of_current_percent": 100}, "structure": {"cell": {"a": 5.56, "b": 5.507, "c": 9.551, "beta": 125.53}, "sites": [["Li", "2a", 0, 0, 0], ["Sr", "4e", 0.2501, 0.0065, 0.7493], ["Ru", "2d", 0.5, 0, 0.5], ["O", "4e", 0.2199, 0.0011, 0.2608], ["O", "4e", 0.2741, 0.7307, 0.0212], ["O", "4e", 0.2923, 0.2503, 0.0208]], "relaxed_in": "r²SCAN", "starting_structure": "a calculated one from the Alexandria database"}, "ground_state": {"method": "r²SCAN", "program": "dft", "energy_above_hull_meV_per_atom": 11, "magnetic_order": "ferromagnetic"}, "notes_on_the_results": {"notes": ["The plasma frequency is 1.56 eV along b, 1.49 at 3° from the normal to the ab plane and 1.46 at 3° from a, with a root mean square of 1.50.", "The resistivity times λ is 37.6 × 10⁻¹⁶ Ω m² along b, 40.0 at 16° from the normal to the ab plane and 42.9 at 16° from a, with a harmonic mean of 40.0.", "The mean plasma frequency is 1.50 eV for the majority spin and 0.05 eV for the minority spin, which add in squares. In these sums the two spins have 0.37 and 0.00 states per eV and atom. With one relaxation time, the current's spin polarisation is 100%, in favour of the majority spin.", "The remaining notes are on the crystal's structure and ground state.", "The ground state leaves out spin–orbit coupling, which is strong on Ru, and can change or remove the moments, and with them the order and any gap."]}, "run_times": {"this_property": ["r²SCAN single point with band energies, 10 runs (20 atoms, 480 k-points, spin-polarised): from 44 s (bands at 88 k-points) to 1.9 min (bands at 581 k-points) on 16 vCPUs, summing to 13 min.", "BoltzTraP2, band interpolation and Boltzmann transport, 4 runs (20 atoms, 10 bands): from 2 s (88 irreducible k-points) to 14 s (1,743 irreducible k-points) on 4 vCPUs (AMD EPYC), summing to 21 s.", "Together these used 3.4 vCPU-hours."]}}